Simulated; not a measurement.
{"formula": "Y3Fe6CoNi2", "space_group": "R-3m", "property": "orbital make-up of the electronic states", "method": {"name": "r²SCAN, with Löwdin's projections of the states", "program": "our DFT code", "known_error": "In our tests on 61 crystals, our DFT code and VASP agreed within 0.05 eV on a centre and 1 point on a share nine times in ten, but another choice of orbitals often changes a share by 10 to 60% of itself, and typically moves a centre by 0.1 eV, or by 0.3 for an early metal's d and 0.7 for a metal's p."}, "notes": ["Our DFT code projects the states on free atoms' orbitals, made orthogonal by Löwdin's method, and our own script averages over energy, so counts and shares are approximate.", "A shell's centre is the mean energy of the middle 80% of its filled states, over all its element's atoms, and its marks are the means around their 10% and 90% points. Its count includes its share of the bonds, so a formally empty shell has one too.", "Energies are from the Fermi level, and states are counted down to −12 eV, or −17 for Y 4d. A shell may have gaps between its marks, so its centre is a mean and needn't be a level. Weight in a distant band can pull a mark far out, and the centre too.", "Densities of states are of both spins, and are converged to about 5%, except beside narrow peaks and in dips. Those at the Fermi level are averaged over about 0.1 eV, so beside a steep edge they take in its tail.", "The rest of the states lies in shells that aren't named, such as most elements' outer s, or in no orbital, as between the atoms. Most metals' empty p shells aren't projected on, so their neighbours' counts and shares take in part of that weight.", "The d shell of Y is wide enough to take in part of the neighbours' states, so its weight in the filled states and at the Fermi level can be too high.", "The remaining notes are on the crystal's structure and ground state.", "r²SCAN puts the magnetic metals Cr, Fe and Co too low in energy beside many of their compounds, so one that has been made can seem unstable, most of all where that element is among its competing phases.", "r²SCAN can give a metal moments that are too large, or that the real one lacks, and can choose the wrong order."], "values": {"filled_shells": {"Y 4d": {"electrons_per_atom": 2.4, "centre_eV": -2.23, "lower_mark_eV": -4.5, "upper_mark_eV": -0.5}, "Fe 3d": {"electrons_per_atom": 6.7, "centre_eV": -2.67, "lower_mark_eV": -4.2, "upper_mark_eV": -0.8}, "Co 3d": {"electrons_per_atom": 7.8, "centre_eV": -2.31, "lower_mark_eV": -3.8, "upper_mark_eV": -1.1}, "Ni 3d": {"electrons_per_atom": 8.8, "centre_eV": -2.27, "lower_mark_eV": -3.8, "upper_mark_eV": -1.1}}, "states_at_the_fermi_level_per_eV_per_atom": 0.57, "mean_states_per_eV_per_atom_in_ranges_from_the_fermi_level": {"−1.5 to 0 eV": 1.08, "−0.3 to 0 eV": 0.51, "0 to 0.3 eV": 0.69, "0 to 1.5 eV": 0.88}, "shares_at_the_fermi_level_percent": {"Fe 3d": 49, "Y 4d": 16, "Ni 3d": 11, "Co 3d": 3, "the rest": 21}, "states_at_the_fermi_level_per_eV_per_atom_of_its_element": {"Y 4d": 0.35, "Fe 3d": 0.56, "Co 3d": 0.21, "Ni 3d": 0.39}}, "structure": {"cell": {"a": 5.097, "c": 24.629}, "sites": [["Y", "3a", 0, 0, 0], ["Y", "6c", 0, 0, 0.1421], ["Fe", "18h", 0.1657, 0.8343, 0.4152], ["Co", "3b", 0, 0, 0.5], ["Ni", "6c", 0, 0, 0.3318]], "relaxed_in": "r²SCAN", "starting_structure": "a calculated one from the Open Quantum Materials Database"}, "ground_state": {"method": "r²SCAN", "program": "our DFT code", "energy_above_hull_meV_per_atom": 91, "magnetic_order": "ferromagnetic"}, "notes_on_the_results": {"notes": ["Within 1.5 eV of the Fermi level the density of states, per eV and atom and averaged over about 0.1 eV, is highest (1.82) at −1.30 eV. Within 1.5 eV of the Fermi level it is lowest (0.45) at −0.10 eV."]}, "run_times": {"this_property": ["Our DFT code, r²SCAN single point with density of states (12 atoms, 8×8×8 k-mesh, 15×15×15 k-mesh for the density of states, spin-polarised): 81 s on 16 vCPUs (AMD EPYC)."]}}